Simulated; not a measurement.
{"material": "amorphous La₅₃Al₃₄Ta₁₃ oxide", "family": "amorphous high-κ oxides", "design": {"base": "La", "second": "Al", "second_percent": 34, "third": "Ta", "third_percent": 13, "fourth": null, "fourth_percent": 0, "nitrogen": 0}, "nominal_atomic_percent": {"Al": 12.93, "La": 20.15, "O": 61.98, "Ta": 4.94}, "method": "The learned potential PET-MAD-S 1.6 cooled 6 melts of about 100 atoms (starting temperature 3700 to 4200 K) at 82 to 93 K/ps, with its pressure corrected to DFT's, to 45% of their starting temperature, and then to 300 K in a few ps. r²SCAN+rVV10 then relaxed each glass's atoms and volume at 0 K. Springs kept the hot anions from pairing. So fast a quench leaves more disorder than a real glass has, and the composition may really crystallise or unmix. VASP then calculated the cells in r²SCAN+rVV10 at one k-point, without spin. A cell counts as relaxed if no force is over 0.15 eV/Å. A learned potential proposes how the ions follow a strain or a field, and directions in which it slides are pinned. That can leave one cell's modulus a fifth too high. The moduli are Voigt's averages, an upper bound. Neighbours are counted within 1.32 times the cation's usual distance to its three nearest anions, and their means are over the cations. The mean bond length averages each kind of bond's median. The formation energy is from the elements' crystals and molecules, whose runs had their own cutoff and k-meshes, with no correction. The electrons' responses are plain r²SCAN's. The spectrum is of independent electrons on a finer mesh, with the empty bands raised by HSE06's shift. Tauc's line is fitted where α is 30,000 to 200,000 per cm, and no gap is given where it ends well below the cells' lowest transitions. The index is at 633 nm, from ε∞ in a finite field, with that spectrum's dispersion.", "check_against_measurements": {"summary": "Against measurements on dense films and bulk glasses of oxides and oxynitrides, this method's mean error, and its root-mean-square error in a change, were: density 1% low and 5% (45 cases); Young's modulus 18% low and 21% (29 cases); index 1% high and 3% (34 cases); dielectric constant κ 3% low and 37% (76 cases); Tauc gap 13% low and 23% (31 cases, and 1 with no value). Over amorphous materials of all sorts, they were 1% high and 2% for 50 bond lengths, and 1% high and 13% for 53 coordination numbers. No formation energy or thermal conductivity was compared.", "properties": {"density": {"bar": "met", "least_change_taken_as_resolved": "12%"}, "Young's modulus": {"bar": "missed, with an error in a change of 21% (23% among films), against a bar of 11% and 64% for predicting no change", "least_change_taken_as_resolved": "26%"}, "refractive index": {"bar": "missed, with an error in a change of 4.1% among films, against a bar of 3.5% and 19% for predicting no change", "least_change_taken_as_resolved": "7%"}, "dielectric constant κ": {"bar": "missed, with an error in a change of 37% (45% among films), against a bar of 15% and 90% for predicting no change", "least_change_taken_as_resolved": "57%"}, "Tauc gap": {"bar": "missed, with an error in a change of 23%, against a bar of 9% and 39% for predicting no change", "least_change_taken_as_resolved": "26%"}, "mean bond length": {"bar": "missed, with an error in a change of 2.7% among films, against a bar of 2% and 22% for predicting no change", "least_change_taken_as_resolved": "4%"}, "mean coordination number": {"bar": "missed, with an error in a change of 13% (15% among films), against a bar of 10% and 69% for predicting no change", "least_change_taken_as_resolved": "17%"}}}, "known_limit": "In the comparison with measurements, five of nine films with much La or Zr had a calculated κ of 1.6 to 1.8 times the measured one, though two of LaLuO₃ had a third too little. So a rise in κ that comes from adding either may not be real.", "density_g_per_cm3": {"mean": 5.721, "standard_error": 0.063, "cells": 6}, "youngs_modulus_gpa": {"mean": 85.82, "standard_error": 2.332, "cells": 5}, "refractive_index": {"mean": 1.938, "standard_error": 0.01, "cells": 4}, "static_dielectric_constant": {"mean": 17.926, "standard_error": 0.506, "cells": 4}, "tauc_gap_ev": {"mean": 5.3, "standard_error": 0.062, "cells": 4}, "mean_coordination": {"mean": 5.895, "standard_error": 0.038, "cells": 6}, "mean_bond_length_angstrom": {"mean": 2.261, "standard_error": 0.007, "cells": 6}, "formation_energy_ev_per_atom": {"mean": -3.491, "standard_error": 0.009, "cells": 6}, "reuss_lower_bound_on_youngs_modulus_gpa": 78.08, "neighbours": {"Al": {"O": {"number": 4.169, "median_distance_angstrom": 1.772}}, "La": {"O": {"number": 7.091, "median_distance_angstrom": 2.504}}, "O": {"Al": {"number": 0.863, "median_distance_angstrom": 1.772}, "La": {"number": 2.306, "median_distance_angstrom": 2.504}, "Ta": {"number": 0.444, "median_distance_angstrom": 1.955}}, "Ta": {"O": {"number": 5.5, "median_distance_angstrom": 1.955}}}, "spectrum": {"note": "Near and below the gap it includes the defect states that so fast a quench leaves.", "photon_energy_ev": [4.3, 4.8, 5.3, 5.8, 6.3, 6.8, 7.3, 7.8, 8.3], "epsilon_2": [0.0, 0.002, 0.049, 0.313, 1.069, 2.497, 3.758, 3.938, 3.823]}, "notes_on_the_results": {"remarks": ["Cell 5 gave no elastic constants. They came out unstable, which this method's noise can cause.", "HSE06's highest filled and lowest empty levels at Γ, which may be a defect's, lie 5.01, 4.85, 5.11, 4.72 eV apart in the cells. It puts the six levels on each side of the gap 1.11 eV further apart, on average, than r²SCAN does.", "Tauc's line is fitted to the cells' mean r²SCAN spectrum of independent electrons, raised by that much, where α is 30,000 to 200,000 cm⁻¹. α first reaches 10,000 cm⁻¹ at 5.45 eV and 100,000 cm⁻¹ at 6.15 eV.", "The cells' own indices are 1.916, 1.958, 1.927, 1.950, and those cells' mean density is 5.648 g/cm³."]}, "run_times": ["melt and quench on the learned potential PET-MAD-S 1.6 (with VASP's single points, to correct its pressure), 6 runs (100 atoms): 7,622 to 12,907 s each on 4 vCPUs (AMD EPYC).", "r²SCAN+rVV10 relaxation in VASP, 6 runs (100 atoms): 315 to 1,839 s each on 16 vCPUs (AMD EPYC, Intel Xeon).", "r²SCAN response to a field in VASP, 4 runs (100 atoms): 1,357 to 3,608 s each on 16 vCPUs (AMD EPYC, Intel Xeon).", "r²SCAN+rVV10 force constants in VASP, 4 runs (100 atoms): 641 to 1,979 s each on 16 vCPUs (AMD EPYC, Intel Xeon).", "r²SCAN+rVV10 elastic constants in VASP, 5 runs (100 atoms): 1,495 to 2,556 s each on 16 vCPUs (AMD EPYC, Intel Xeon).", "HSE06 levels in VASP, 4 runs (100 atoms): 283 to 1,109 s each on 16 vCPUs (AMD EPYC, Intel Xeon).", "r²SCAN optical spectrum in VASP, 4 runs (100 atoms): 872 to 987 s each on 16 vCPUs (AMD EPYC, Intel Xeon).", "r²SCAN+rVV10 elastic constants in VASP, with no result: 1,676 s on 16 vCPUs (AMD EPYC)."]}